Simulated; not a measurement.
{"formula": "LaNiRhGaSb", "space_group": "P4/nmm", "property": "relaxed structure and formation energy", "method": {"name": "r²SCAN", "program": "dft", "known_error": "On compounds other than oxides and halides in our tests, it missed measured formation enthalpies by 0.06 eV per atom and volumes by 1.6% on average. Its competing phases and elements may have used any of our builds. Put on one zero, their energies agreed within 0.13 meV per atom in nine of ten, but about one magnetic run in fifty ended in another state."}, "notes": ["A learned potential took the relaxation's first steps, and DFT finished it. No distortion of lower symmetry was looked for, except any that an order of spins or orbitals brings, so the crystal may be unstable against one.", "The values with spin–orbit coupling rest on a further run, with no atom moved. All the others leave it out.", "The hull is built from a list of measured and predicted phases of these elements, in the same method. Most of those were relaxed by a learned potential and then loosely by DFT, which in a few left the potential's cell as it was.", "In our tests the cohesive energies of 22 transition metals missed by 0.4 eV per atom on average, and a compound carries its elements' errors in proportion.", "The states at the Fermi level are averaged over about 0.1 eV.", "Our list of phases has no other structure of this formula, so none was compared."], "values": {"formation_energy_eV_per_atom": -0.809, "energy_above_hull_meV_per_atom": 101, "cohesive_energy_eV_per_atom": 4.69, "band_gap_eV": 0.0, "states_at_fermi_level_per_eV_per_atom": 0.6, "unenhanced_sommerfeld_coefficient_mJ_per_K2_per_mol_of_atoms": 1.41, "density_g_per_cm3": 8.48, "volume_Å3_per_atom": 19.28, "magnetic_order": "none", "formation_energy_with_spin_orbit_eV_per_atom": -0.807, "band_gap_with_spin_orbit_eV": 0.0, "states_at_fermi_level_with_spin_orbit_per_eV_per_atom": 0.6, "dimensions_of_bonding": 3, "is_polar": false, "nearest_neighbours_Å": {"Ni–Ga": 2.46, "Ni–Sb": 2.49, "Rh–Sb": 2.63, "La–Ga": 3.23}, "neighbours": {"La": "4 Ga at 3.23 Å, 4 Ni at 3.29 Å, 4 Sb at 3.30 Å and 4 Rh at 3.51 Å", "Ni": "4 Ga at 2.46 Å, 1 Sb at 2.49 Å and 4 La at 3.29 Å", "Rh": "4 Sb at 2.63 Å, 4 Rh at 3.05 Å and 4 La at 3.51 Å", "Ga": "4 Ni at 2.46 Å, 4 Ga at 3.05 Å and 4 La at 3.23 Å", "Sb": "1 Ni at 2.49 Å, 4 Rh at 2.63 Å and 4 La at 3.30 Å"}, "shortest_distances_of_other_pairs_Å": {"Ni–Ni": 3.85}, "lowest_mixture_of_other_formulas": [{"formula": "LaSb", "space_group": "Fm-3m", "share_of_atoms": 0.4, "formation_energy_eV_per_atom": -1.534, "structure_is_from": "the Materials Project"}, {"formula": "NiRh6Ga5", "space_group": "Immm", "share_of_atoms": 0.4, "formation_energy_eV_per_atom": -0.647, "structure_is_from": "Alexandria"}, {"formula": "Ni3Ga", "space_group": "Pm-3m", "share_of_atoms": 0.133, "formation_energy_eV_per_atom": -0.278, "structure_is_from": "the Materials Project"}, {"formula": "Ni", "share_of_atoms": 0.067}], "energy_above_that_mixture_meV_per_atom": 101}, "structure": {"origin_choice": 2, "cell": {"a": 4.315, "c": 10.354}, "sites": [["La", "2c", 0.25, 0.25, 0.2673], ["Ni", "2c", 0.25, 0.25, 0.6135], ["Rh", "2a", 0.75, 0.25, 0], ["Ga", "2b", 0.75, 0.25, 0.5], ["Sb", "2c", 0.25, 0.25, 0.8539]], "relaxed_in": "r²SCAN", "before_relaxation": {"source": "a calculated one from the Open Quantum Materials Database", "space_group": "P4/nmm", "origin_choice": 2, "cell": {"a": 4.351, "c": 10.323}, "sites": [["La", "2c", 0.25, 0.25, 0.263], ["Ni", "2c", 0.25, 0.25, 0.6108], ["Rh", "2a", 0.75, 0.25, 0], ["Ga", "2b", 0.75, 0.25, 0.5], ["Sb", "2c", 0.25, 0.25, 0.8523]]}}, "notes_on_the_results": {"notes": ["The formation energy is relative to double hcp La, ferromagnetic fcc Ni, fcc Rh, α-Ga and rhombohedral Sb.", "No lower state came from starting with parallel or opposed spins."]}, "run_times": {"relaxation_and_ground_state": ["The learned potential PET-OMat, first guess at the structure, which DFT may not use (10 atoms): 10 s on 4 vCPUs (AMD EPYC).", "r²SCAN single point, 9 runs (10 atoms): from 9 s (192 k-points, light settings) to 44 s (192 k-points, spin-polarised, light settings) on 4 vCPUs (Intel Xeon), summing to 3.4 min.", "r²SCAN single point, 3 runs (20 atoms, spin-polarised, light settings): from 32 s (100 k-points) to 42 s (98 k-points) on 16 vCPUs (Intel Xeon), summing to 1.8 min.", "r²SCAN relaxation (10 atoms, 196 k-points, 6 steps): 20 s on 4 vCPUs (AMD EPYC).", "r²SCAN single point with band energies (10 atoms, 256 k-points, bands at 115 k-points): 18 s on 16 vCPUs (Intel Xeon).", "r²SCAN single point with density of states (10 atoms, 147 k-points, 1,176-point k-mesh for the density of states): 10 s on 16 vCPUs (Intel Xeon).", "r²SCAN+SOC single point with density of states (10 atoms, 147 k-points, 1,176-point k-mesh for the density of states): 29 s on 16 vCPUs (Intel Xeon).", "Together these used 59 vCPU-minutes."]}}